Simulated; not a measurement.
{"formula": "Bi6ZnO7(PO4)2", "space_group": "C2", "property": "point defect", "of": {"defect": "interstitial Zn"}, "method": {"name": "r²SCAN supercell at one k-point, searched from several starting structures in PBEsol, corrected for its size, and set against HSE06's band edges", "program": "VASP 6.6.1, with our DFT code for the band edges and the permittivity, and pydefect 0.10.1 for the correction", "known_error": "This sort of defect wasn't checked systematically, but donors' levels deeper than 0.1 eV were 0.4 eV from measured ones on average, and anion vacancies' 0.6 eV; formation energies were 0.5 eV off for Schottky and Frenkel pairs, nearly all in halides, and a like calculation of neutral oxygen vacancies was 0.8 eV off."}, "notes": ["Charges from +2 to 0 were calculated, in a supercell of 144 atoms whose images lie 11.2 Å apart. There, at one mean-value k-point, away from Γ, VASP relaxed seven defect structures with PBEsol, and then, with r²SCAN, the best at each charge that the defect held. A relaxation stops, often at its first step in the second functional, once it is predicted to gain under 4 meV more in the first or 8 meV in the second, and that gain is counted. One that runs out of steps may have up to 50 meV left. The size correction (after Kumagai and Oba) uses a static permittivity of 20 to 38 by axis.", "Only its likeliest places were calculated, so a lower one may have been missed. Only the nearest neighbours are listed, so longer bonds may be left out. In such a compound of Bi, HSE06's gap may be too wide as well as too narrow, and the levels' depths err with it. The edges' error also passes into the formation energies of charged states, and of those with a shallow or localised carrier.", "The remaining notes are on the crystal's structure and ground state.", "With spin–orbit coupling a gap in r²SCAN is usually too narrow, so it needn't be nearer the real one than the gap without."], "caution": "Some of these results are doubtful; see the notes after them.", "values": {"host_band_gap_eV": 4.06, "stable_charges": null, "transition_levels": [{"charges": "+2/+1", "above_valence_band_eV": null, "below_conduction_band_eV": null}, {"charges": "+1/0", "above_valence_band_eV": null, "below_conduction_band_eV": null}], "formation_energy_with_fermi_level_at_valence_band_top_eV": {"+2": -3.28, "+1": null, "0": 2.6}, "formation_energy_with_fermi_level_in_mid_gap_eV": null, "growth_for_these_energies": {"favours_the_defect": "most", "chemical_potentials_from_elements_at_0_K_eV": {"Zn": -1.02}, "in_equilibrium_with": ["elemental Bi", "solid ZnO from the Materials Project", "solid BiPO₄ from the Materials Project"]}, "opposite_growth": {"chemical_potentials_from_elements_at_0_K_eV": {"Zn": -2.56}, "in_equilibrium_with": ["O₂ gas at 1000 K and 1 bar", "solid Bi₃O₃(PO₄) (structure by analogy)"], "adds_to_formation_energy_eV": 1.54}, "unpaired_electrons": {"+2": 0, "+1": 1, "0": 0}}, "structure": {"cell": {"a": 15.232, "b": 5.456, "c": 17.123, "beta": 104.6}, "sites": [["Bi", "4c", 0.0219, 0, 0.4039], ["Bi", "4c", 0.0278, 0.543, 0.7444], ["Bi", "4c", 0.0709, 1.0072, 0.924], ["Bi", "4c", 0.0958, 0.5032, 0.0881], ["Bi", "4c", 0.1429, 0.0201, 0.244], ["Bi", "4c", 0.2083, 0.4855, 0.3904], ["Zn", "4c", 0.1893, 0.9761, 0.77], ["P", "4c", 0.1389, 0.4371, 0.5754], ["P", "4c", 0.2163, 0.4667, 0.8979], ["O", "2a", 0, 0.26, 0], ["O", "2a", 0, 0.7502, 0], ["O", "4c", 0.0229, 0.7373, 0.1612], ["O", "4c", 0.0327, 0.2333, 0.1595], ["O", "4c", 0.0516, 0.3837, 0.6044], ["O", "4c", 0.0688, 0.911, 0.7099], ["O", "4c", 0.0924, 0.7201, 0.3375], ["O", "4c", 0.0944, 0.2102, 0.3365], ["O", "4c", 0.1409, 0.2719, 0.5026], ["O", "4c", 0.1438, 0.7087, 0.5553], ["O", "4c", 0.1754, 0.6945, 0.8462], ["O", "4c", 0.176, 0.4502, 0.9706], ["O", "4c", 0.1808, 0.2386, 0.8438], ["O", "4c", 0.1795, -0.0239, 0.0835], ["O", "4c", 0.2063, 0.4034, 0.2646], ["O", "4c", 0.2222, 0.3598, 0.6449]], "relaxed_in": "r²SCAN", "starting_structure": "a calculated one from the Materials Project"}, "ground_state": {"method": "r²SCAN", "program": "our DFT code", "energy_above_hull_meV_per_atom": 0, "magnetic_order": "none"}, "notes_on_the_results": {"notes": ["Aligned by the mean electrostatic potential, HSE06's valence-band top lies 0.60 eV below r²SCAN's, and its conduction-band bottom 0.22 eV above r²SCAN's, whose gap is 3.24 eV with the supercell's settings. These values leave out spin–orbit coupling, which narrows the ground state's gap by 0.39 eV. Unless it is said below, a deep level stays put while those edges move, so its depth changes by that edge's shift.", "The charges' crossing (+2/0) lies 2.94 eV above the valence-band top.", "At a charge of +2, it has 4 O at 1.95 to 2.10 Å, and 2 O atoms have moved 0.9 Å towards it. At a charge of 0, it has 4 O at 2.01 to 2.15 Å, and one Bi atom has moved 1.9 Å away from it. At a charge of +1 the defect has the localised electron. 51% of its orbital is on one Bi, with 7% on one O nearby. The Bi's 4 bonds to O, of 2.05 to 2.53 Å, lengthen by between 0.05 and 0.71 Å. The Bi moves 0.71 Å relative to those neighbours.", "From its element at 0 K, whatever else that would form, it costs 1.02 eV less.", "The following capture's numbers are only for information, and aren't settled, since the energy of one of its two charges isn't. At a charge of +1 the defect can capture a hole from the valence-band top, which frees 2.81 eV. The atoms then move, by 12.7 amu^½ Å in mass-weighted distance, and give 1.47 eV to phonons, so the emission peaks at 1.34 eV. Of that relaxation, 0.25 eV is the correction for the cell's size, mostly for the ions' polarisation beyond it. The motion and its forces are only those within the cell. By the forces that set off that motion, the phonons' mean energy is 34 meV, and so the Huang–Rhys factor is 43. That makes the band 0.53 eV wide at half its height in the cold, and 0.69 eV at 300 K. The two states' parabolas cross 0.30 eV up, which is the classical barrier to capture without light. Any error in HSE06's gap passes into these energies.", "No run was made at a negative charge, since the search stops where PBEsol shows no level of the defect's own for more electrons, so such a state isn't ruled out.", "At a charge of +1 the electron is loosely trapped. In our tests such ones came out up to 1.1 eV deeper than in HSE06, so that charge's energy and levels aren't settled. That charge may be the lowest in mid-gap, so the energy there isn't settled.", "These numbers aren't settled, and are only for information. The charges that came out stable are +2, +1 and 0. With the Fermi level at the valence-band top, the formation energy came out at −0.47 eV at a charge of +1. A localised carrier's energy is from an orbital of the distorted cell without it, and moves with its band edge from r²SCAN to HSE06. Counted from the valence-band top, the runs put the level (+2/+1) at 2.81 eV and the level (+1/0) at 3.07 eV. In mid-gap the formation energy came out at 0.77 eV.", "O₂ is taken as no richer than at 1000 K and 1 bar, and all else is at 0 K. With the Fermi level less than 1.64 eV above the valence-band top its energy is below zero, so it would form until it had pushed the Fermi level back.", "The remaining notes are on the crystal's structure and ground state.", "The ground state's band edges weren't searched for again with spin–orbit coupling, so its gap with that may be too wide.", "Without spin–orbit coupling, a wide gap in r²SCAN of an oxide of Bi is typically within about 10% of the measured edge of absorption."]}, "run_times": {"this_property": ["Our DFT code, r²SCAN single point, 2 runs (48 atoms): 20 s (25 k-points) and 49 s (80 k-points) on 16 vCPUs (AMD EPYC).", "Our DFT code, HSE06 single point with band energies (48 atoms, 12 k-points, bands at 5 k-points): 7.1 min on 32 vCPUs (AMD EPYC).", "Our DFT code, r²SCAN single point with band energies (48 atoms, 36 k-points, bands at 4 k-points): 28 s on 16 vCPUs (AMD EPYC).", "Our DFT code, r²SCAN DFPT Γ-point phonons, permittivity and Born charges with their ground state (48 atoms, 25 k-points, further k-points of its own for the field's response): 9.5 min on 16 vCPUs (AMD EPYC).", "pydefect, finite-size charge corrections, 13 runs: 3 to 20 s each on 4 vCPUs (AMD EPYC), summing to 87 s.", "Its runs, timed or not, include those on the perfect crystal, and any on an element, but not those behind its hull of competing phases."]}}